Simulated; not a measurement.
{"formula": "TiTa2Al2", "space_group": "P4/mbm", "property": "relaxed structure and formation energy", "method": {"name": "r²SCAN", "program": "dft", "known_error": "On alloys and other crystals with few anions or none in our tests, it missed measured formation enthalpies by 0.05 eV per atom and volumes by 1.5% on average. Its competing phases and elements may have used any of our builds. Put on one zero, their energies agreed within 0.13 meV per atom in nine of ten, but about one magnetic run in fifty ended in another state."}, "notes": ["A learned potential took the relaxation's first steps, and DFT finished it. No distortion of lower symmetry was looked for, except any that an order of spins or orbitals brings, so the crystal may be unstable against one.", "The values with spin–orbit coupling rest on a further run, with no atom moved. All the others leave it out.", "The hull is built from a list of measured and predicted phases of these elements, in the same method. Most of those were relaxed by a learned potential and then loosely by DFT, which in a few left the potential's cell as it was.", "In our tests the cohesive energies of 22 transition metals missed by 0.4 eV per atom on average, and a compound carries its elements' errors in proportion.", "The states at the Fermi level are averaged over about 0.1 eV.", "The formation energy is relative to ω-Ti (lower in r²SCAN than its usual form), bcc Ta and fcc Al.", "Our list of phases has no other structure of this formula, so none was compared."], "values": {"formation_energy_eV_per_atom": -0.249, "energy_above_hull_meV_per_atom": 110, "cohesive_energy_eV_per_atom": 5.8, "band_gap_eV": 0.0, "states_at_fermi_level_per_eV_per_atom": 0.55, "unenhanced_sommerfeld_coefficient_mJ_per_K2_per_mol_of_atoms": 1.3, "density_g_per_cm3": 9.19, "volume_Å3_per_atom": 16.76, "magnetic_order": "none", "formation_energy_with_spin_orbit_eV_per_atom": -0.249, "band_gap_with_spin_orbit_eV": 0.0, "states_at_fermi_level_with_spin_orbit_per_eV_per_atom": 0.56, "dimensions_of_bonding": 3, "is_polar": false, "nearest_neighbours_Å": {"Al–Al": 2.49, "Ta–Al": 2.63, "Ti–Al": 2.75}, "neighbours": {"Ti": "4 Al at 2.75 Å, 8 Ta at 3.10 Å and 2 Ti at 3.46 Å", "Ta": "6 Al (2 at 2.63 and 4 at 2.73 Å), 4 Ti at 3.10 Å and 3 Ta (1 at 3.41 and 2 at 3.46 Å)", "Al": "1 Al at 2.49 Å, 6 Ta (2 at 2.63 and 4 at 2.73 Å) and 2 Ti at 2.75 Å"}, "lowest_mixture_of_other_formulas": [{"formula": "Ta2Al", "space_group": "P4_2/mnm", "share_of_atoms": 0.6, "formation_energy_eV_per_atom": -0.302, "structure_is_from": "the Materials Project"}, {"formula": "TiAl", "space_group": "P4/mmm", "share_of_atoms": 0.4, "formation_energy_eV_per_atom": -0.444, "structure_is_from": "the Materials Project"}], "energy_above_that_mixture_meV_per_atom": 110}, "structure": {"cell": {"a": 6.964, "c": 3.456}, "sites": [["Ti", "2a", 0, 0, 0], ["Ta", "4h", 0.1729, 0.6729, 0.5], ["Al", "4g", 0.3736, 0.8736, 0]], "relaxed_in": "r²SCAN", "before_relaxation": {"source": "a calculated one from the Alexandria database", "space_group": "P4/mbm", "cell": {"a": 6.978, "c": 3.486}, "sites": [["Ti", "2a", 0, 0, 0], ["Ta", "4h", 0.1729, 0.6729, 0.5], ["Al", "4g", 0.3733, 0.8733, 0]]}}, "notes_on_the_results": {"notes": ["No lower state came from starting with parallel or opposed spins."]}, "run_times": {"relaxation_and_ground_state": ["The learned potential PET-MAD, first guess at the structure, which DFT may not use (10 atoms): 13 s on 4 vCPUs (AMD EPYC).", "r²SCAN single point, 10 runs: from 9 s (10 atoms, 180 k-points, spin-polarised, light settings) to 40 s (20 atoms, 96 k-points, spin-polarised, light settings) on 4 vCPUs, summing to 2.5 min.", "r²SCAN single point, 2 runs (20 atoms, spin-polarised, light settings): 6 s (90 k-points) and 8 s (96 k-points) on 16 vCPUs (AMD EPYC).", "r²SCAN relaxation (10 atoms, 216 k-points, 6 steps): 21 s on 4 vCPUs (Intel Xeon).", "r²SCAN single point with band energies (10 atoms, 252 k-points, bands at 148 k-points): 11 s on 16 vCPUs (Intel Xeon).", "r²SCAN single point with density of states (10 atoms, 108 k-points, 864-point k-mesh for the density of states): 11 s on 4 vCPUs (AMD EPYC).", "r²SCAN+SOC single point with density of states (10 atoms, 108 k-points, 864-point k-mesh for the density of states): 28 s on 16 vCPUs (Intel Xeon).", "Together these used 27 vCPU-minutes."]}}